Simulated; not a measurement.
{"formula": "W2TeSe2S", "space_group": "P3m1", "property": "orbital make-up of the electronic states", "method": {"name": "r²SCAN+rVV10, with Löwdin's projections of the states", "program": "our DFT code", "known_error": "In our tests on 61 crystals, our DFT code and VASP agreed within 0.05 eV on a centre and 1 point on a share nine times in ten, but another choice of orbitals often changes a share by 10 to 60% of itself, and typically moves a centre by 0.1 eV, or by 0.3 for an early metal's d and 0.7 for a metal's p."}, "notes": ["Our DFT code projects the states on free atoms' orbitals, made orthogonal by Löwdin's method, and our own script averages over energy, so counts and shares are approximate.", "A shell's centre is the mean energy of the middle 80% of its filled states, over all its element's atoms, and its marks are the means around their 10% and 90% points. Its count includes its share of the bonds, so a formally empty shell has one too.", "Energies are from the valence-band top, and states are counted down to −17 eV. A shell may have gaps between its marks, so its centre is a mean and needn't be a level. Weight in a distant band can pull a mark far out, and the centre too.", "The shares of the highest filled and the lowest empty state are means over any states that are degenerate with them. Those within 0.3 eV can differ, since a flatter band nearby can outweigh that state.", "The rest of the states lies in shells that aren't named, such as most elements' outer s, or in no orbital, as between the atoms. Most metals' empty p shells aren't projected on, so their neighbours' counts and shares take in part of that weight.", "These states are calculated without spin–orbit coupling, which would split Se 4p, Te 5p and W 5d, and could mix or swap the make-up of the band edges."], "caution": "The crystal's structure or ground state is in some doubt; see the notes after the results.", "values": {"filled_shells": {"W 5d": {"electrons_per_atom": 5.0, "centre_eV": -3.45, "lower_mark_eV": -8.4, "upper_mark_eV": -1.0}, "Te 5s": {"electrons_per_atom": 1.8, "centre_eV": -11.46, "lower_mark_eV": -13.3, "upper_mark_eV": -5.6}, "Te 5p": {"electrons_per_atom": 4.1, "centre_eV": -3.48, "lower_mark_eV": -6.6, "upper_mark_eV": -0.8}, "Se 4p": {"electrons_per_atom": 4.2, "centre_eV": -4.06, "lower_mark_eV": -6.5, "upper_mark_eV": -1.9}, "S 3p": {"electrons_per_atom": 4.3, "centre_eV": -4.75, "lower_mark_eV": -7.0, "upper_mark_eV": -2.6}}, "shares_within_0.3_eV_of_the_valence_band_top_percent": {"Te 5p": 61, "W 5d": 33, "the rest": 5}, "shares_within_0.3_eV_of_the_conduction_band_bottom_percent": {"W 5d": 84, "S 3p": 6, "the rest": 9}, "shares_of_the_highest_filled_state_percent": {"Te 5p": 93, "W 5d": 4, "the rest": 3}, "shares_of_the_lowest_empty_state_percent": {"W 5d": 85, "S 3p": 5, "the rest": 10}}, "structure": {"cell": {"a": 3.318, "c": 26.561}, "sites": [["W", "1a", 0, 0, 0], ["W", "1a", 0, 0, 0.4857], ["W", "1b", "1/3", "2/3", 0.2388], ["W", "1b", "1/3", "2/3", 0.7471], ["Te", "1a", 0, 0, 0.6759], ["Te", "1a", 0, 0, 0.8183], ["Se", "1a", 0, 0, 0.1763], ["Se", "1a", 0, 0, 0.3012], ["Se", "1b", "1/3", "2/3", 0.4232], ["Se", "1b", "1/3", "2/3", 0.5481], ["S", "1b", "1/3", "2/3", 0.057], ["S", "1b", "1/3", "2/3", 0.9429]], "relaxed_in": "r²SCAN+rVV10", "starting_structure": "a calculated one from the Alexandria database"}, "ground_state": {"method": "r²SCAN+rVV10", "program": "our DFT code", "energy_above_hull_meV_per_atom": 54, "magnetic_order": "none"}, "notes_on_the_results": {"notes": ["The remaining notes are on the crystal's structure and ground state.", "In r²SCAN+rVV10, a gap as narrow as this crystal's is often half the real one, or less.", "Spin–orbit coupling takes the ground state's density of states at the Fermi level from 0.00 to 0.03 per eV per atom."]}, "run_times": {"this_property": ["Our DFT code, r²SCAN+rVV10 single point with density of states (12 atoms, 432 k-points, 1,083-point k-mesh for the density of states): 50 s on 16 vCPUs (AMD EPYC)."]}}